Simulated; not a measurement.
{"formula": "Sc2TeS2", "space_group": "Immm", "property": "Seebeck coefficient against doping and temperature", "of": {"carriers": "electrons"}, "method": {"name": "Boltzmann equation at a constant relaxation time, on HSE06's bands with spin–orbit coupling, as our own script fitted them to its levels and r²SCAN's", "program": "The DFT code and BoltzTraP2 26.3.1", "known_error": "In our tests on 16 doped crystals with gaps under 1 eV in r²SCAN, it missed 66 measured coefficients by 20 μV/K in the median, and nine in ten by under 70."}, "notes": ["BoltzTraP2 interpolated the bands from 311 k-points that symmetry leaves distinct, and misses further points near the edges by about 1 meV.", "Each mass is that of one parabolic band with as many electrons and the same conductivity or Seebeck coefficient.", "The values without an axis are for grains of all orientations side by side.", "While one sign of carrier conducts, the coefficient depends on how the relaxation time changes with energy, and not on its length. The second set of values has scattering in proportion to the density of states, which in doped crystals missed measurements by more, nearly always falling short, and sometimes had the wrong sign.", "Doping only moves the Fermi level in the static crystal's bands, which is crude at 10²¹ per cm³. Phonon drag and polarons are left out, and whether the crystal can be so doped or so heated isn't calculated.", "The remaining notes are on the crystal's structure and ground state.", "Without spin–orbit coupling, a narrow gap in r²SCAN+rVV10 of a compound of Sb, Te, Hg or Tl can be too wide as well as too narrow."], "structure": {"cell": {"a": 3.9, "b": 5.079, "c": 12.531}, "sites": [["Sc", "4i", 0, 0, 0.1707], ["Te", "2b", 0, 0.5, 0.5], ["S", "4j", 0.5, 0, 0.3044]], "relaxed_in": "r²SCAN+rVV10", "starting_structure": "a calculated one, made by putting other elements into a structure from the Materials Project or the Crystallography Open Database and relaxing it with the learned potential PET-OMat"}, "values": {"net_doping_per_cm3": [1e+18, 1e+19, 1e+20, 1e+21], "seebeck_coefficient_microvolt_per_K": {"300 K": [-486, -291, -120, -47], "600 K": [-592, -395, -211, -86], "900 K": [-662, -465, -274, -121]}, "seebeck_coefficient_with_scattering_by_density_of_states_microvolt_per_K": {"300 K": [-433, -240, -76, -36], "600 K": [-520, -324, -138, -45], "900 K": [-578, -382, -192, -60]}, "seebeck_coefficient_by_axis_microvolt_per_K": {"a": {"300 K": [-482, -287, -117, -53], "600 K": [-594, -398, -217, -95], "900 K": [-672, -476, -286, -134]}, "b": {"300 K": [-495, -300, -129, -53], "600 K": [-605, -408, -224, -95], "900 K": [-677, -479, -288, -130]}, "c": {"300 K": [-482, -286, -115, -37], "600 K": [-580, -383, -198, -70], "900 K": [-644, -446, -255, -103]}}, "conductivity_over_relaxation_time_1e18_per_ohm_m_s": {"300 K": [0.049, 0.48, 4.7, 35], "600 K": [0.044, 0.44, 4.3, 35], "900 K": [0.04, 0.4, 3.9, 33]}, "conductivity_over_relaxation_time_by_axis_1e18_per_ohm_m_s": {"a": {"300 K": [0.033, 0.32, 3.0, 26], "600 K": [0.029, 0.29, 2.8, 26], "900 K": [0.027, 0.27, 2.7, 25]}, "b": {"300 K": [0.044, 0.45, 4.5, 41], "600 K": [0.044, 0.44, 4.4, 41], "900 K": [0.043, 0.43, 4.3, 40]}, "c": {"300 K": [0.069, 0.69, 6.4, 39], "600 K": [0.059, 0.59, 5.5, 38], "900 K": [0.05, 0.5, 4.8, 35]}}, "undoped_seebeck_coefficient_microvolt_per_K": {"900 K": 192}, "undoped_seebeck_coefficient_with_scattering_by_density_of_states_microvolt_per_K": {"900 K": 612}, "undoped_seebeck_coefficient_by_axis_microvolt_per_K": {"a": {"900 K": 630}, "b": {"900 K": -470}, "c": {"900 K": -158}}, "undoped_conductivity_over_relaxation_time_1e18_per_ohm_m_s": {"900 K": 0.00087}, "undoped_conductivity_over_relaxation_time_by_axis_1e18_per_ohm_m_s": {"a": {"900 K": 0.0014}, "b": {"900 K": 0.00051}, "c": {"900 K": 0.00074}}, "undoped_carriers_of_each_sign_per_cm3": {"900 K": 8300000000000000.0}, "fermi_level_above_the_conduction_band_bottom_eV": {"300 K": [-0.08, -0.02, 0.07, 0.27], "600 K": [-0.22, -0.1, 0.04, 0.26], "900 K": [-0.39, -0.21, -0.02, 0.24]}, "conductivity_mass_in_electron_masses": {"300 K": [0.58, 0.58, 0.61, 0.8], "600 K": [0.64, 0.64, 0.66, 0.81], "900 K": [0.7, 0.7, 0.72, 0.84]}, "seebeck_mass_in_electron_masses": {"300 K": [0.94, 0.95, 0.97, 1.6], "600 K": [1.1, 1.1, 1.1, 1.5], "900 K": [1.2, 1.2, 1.3, 1.5]}, "highest_power_factor_over_relaxation_time_1e10_W_per_m_K2_s": {"300 K": 9.0, "600 K": 27, "900 K": 49}, "doping_at_that_power_factor_per_cm3": {"300 K": 7e+20, "600 K": 7e+20, "900 K": 9e+20}, "seebeck_coefficient_at_that_power_factor_microvolt_per_K": {"300 K": -60, "600 K": -104, "900 K": -126}, "with_a_coefficient_of_at_least_100_microvolt_per_K": {"highest_power_factor_over_relaxation_time_1e10_W_per_m_K2_s": {"300 K": 6.7}, "doping_at_that_power_factor_per_cm3": {"300 K": 9e+19}, "seebeck_coefficient_at_that_power_factor_microvolt_per_K": {"300 K": -129}}, "gap_of_these_bands_eV": 1.43}, "ground_state": {"method": "r²SCAN+rVV10", "program": "dft", "energy_above_hull_meV_per_atom": 25, "magnetic_order": "none"}, "notes_on_the_results": {"notes": ["The bands are r²SCAN's, corrected by a fit to HSE06's own levels at 63 k-points. Near the edges the fit misses a point that is left out of it by about 1 meV, on average.", "The bands have a gap of 1.43 eV, against a gap of 0.98 eV in r²SCAN with spin–orbit coupling.", "Within 0.3 eV of their bottom, the conduction bands have minima at a point near k = (0.29, 0, 1) (2 valleys) and at the zone-boundary point k = (0.5, 0, 0.5) (2 valleys, 0.20 eV higher). Here k is in the reciprocal axes of the conventional cell. Valleys with a barrier of under 15 meV between them count as one.", "The undoped values hang on the gap, and the coefficient above all on the assumption that electrons and holes have the same relaxation time. At 900 K they hold only for a perfect crystal, since a real one's defects can outnumber so few carriers. At 300 and 600 K the gap is too wide for the sums to give them.", "The highest power factor is sought among the dopings of 10¹⁷ to 10²¹ per cm³ that give the coefficient the carriers' own sign, and leave the Fermi level within 0.5 eV of the gap. At 300 K its coefficient is under 100 μV/K in size, so the carriers' own conduction of heat would leave a poor thermoelectric."]}, "run_times": {"this_property": ["r²SCAN single point, 2 runs (5 atoms): 5 s (72 k-points) and 12 s (320 k-points) on 4 vCPUs (AMD EPYC).", "r²SCAN single point with band energies, 3 runs (5 atoms, 72 k-points): from 7 s (bands at 12 k-points) to 46 s (bands at 109 k-points) on 4 vCPUs, summing to 61 s.", "r²SCAN+SOC single point with band energies, 3 runs (5 atoms, 72 k-points): from 9 s (bands at 65 k-points) to 17 s (bands at 181 k-points) on 16 vCPUs (AMD EPYC), summing to 36 s.", "r²SCAN+SOC single point with band energies, 3 runs (5 atoms, 72 k-points): from 10 s (bands at 6 k-points) to 19 s (bands at 17 k-points) on 4 vCPUs (AMD EPYC), summing to 45 s.", "Gaussian-process model of a hybrid's correction to the bands, 3 runs: 1 s each on 4 vCPUs (AMD EPYC), summing to 3 s.", "HSE06+SOC single point with band energies, 2 runs (5 atoms, 64 k-points, light settings): 76 s (bands at 20 k-points) and 78 s (bands at 26 k-points) on 16 vCPUs (AMD EPYC).", "BoltzTraP2, band interpolation and Boltzmann transport (5 atoms, 6 bands, 311 irreducible k-points): 4 s on 4 vCPUs (AMD EPYC).", "BoltzTraP2, band interpolation and search for valleys (5 atoms, 6 bands, 311 irreducible k-points): 3 s on 4 vCPUs (AMD EPYC).", "Together these used 60 vCPU-minutes."]}}